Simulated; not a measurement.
{"material": "amorphous Ba₀.₈Nb₀.₂O₁.₃ on GaN", "family": "amorphous insulators on GaN and silicon carbide", "design": {"channel": "GaN", "host": "Ba", "guest": "Nb", "share": 0.2, "nitrogen": 0}, "what": "one periodic stack of amorphous Ba₀.₈Nb₀.₂O₁.₃ and GaN(0001), with two interfaces", "formula": "Ba32Ga120Nb8H18N120O61", "method": "Quenched from the melt with the learned potential PET-MAD, and partly relaxed in r²SCAN with the channel's inner planes held. The barriers use this stack's line-up, HSE06 edges for the channel, and dielectric-dependent PBE0 edges for the vibrating glass. The channel is two mirrored halves, whose backs are capped with hydrogen and face each other across a gap.", "check_against_measurements": {"summary": "Barriers for holes were compared with 18 photoemission values from three groups, mostly of simple oxides on GaN. A change of insulator within one group's values was 0.63 eV off, against 1.03 eV for predicting no change, but among the metal oxides alone it was hardly better than predicting no change. Barriers for electrons failed the same check (1.6 eV off, no better than no change), and oxynitrides, the interface's own dipole and the other properties are unchecked.", "properties": {"barrier for holes": {"bar": "missed, with an error in a change of 0.63 eV, where 0.5 was allowed and predicting no change gives 1.03", "least_change_taken_as_resolved": "0.65 eV"}}, "failed": {"barrier for electrons": "an error in a change of 1.63 eV, against a bar of 0.50 and 1.60 for predicting no change"}}, "known_limit": "Against 12 measured cases on GaN and SiC, ten of this method's conduction edges were within about 0.8 eV, as often high as low. MgO's was about 3 eV too low, and that of an oxide of Al and Ti 1.5 eV too high. So a change in the barrier for electrons between insulators was no better than predicting none.", "caveats": ["By our own rule, a cell is partly crystallised if its cations' strongest Bragg peak is over half a perfect crystal's. Glassy ones have 0.15 to 0.4 of it, and some lie between.", "The hybrid's gaps of these glasses can miss those of real films by about 2 eV either way. Silica's is 9.9 eV against a measured 8.9 (Afanas'ev and Stesmans, 2000), and MgO's barriers on GaN are 2.3 eV for holes and 0.1 for electrons, against a measured 1.2 and 2.8 (Supardan and colleagues, 2019)."], "quench_ps": 13.8, "partly_crystallised": false, "strongest_bragg_peak_of_the_cations": 0.344, "barriers_ev": {"electrons": 1.523, "holes": -0.071}, "r2scan_gap_at_one_k_point_ev": 1.569, "largest_force_left_ev_angstrom": 0.172, "structure_from_learned_potential": {"lattice_angstrom": [[9.567, 5.524, 0.0], [-9.567, 5.524, 0.0], [0.0, 0.0, 51.457]], "sites_fractional": [["Ga", 0.0023, 0.5067, 0.5457], ["Ga", 0.1704, 0.8402, 0.5432], ["Ga", 0.9999, 0.0052, 0.5473], ["Ga", 0.1687, 0.3387, 0.5459], ["Ga", 0.335, 0.669, 0.5475], ["Ga", 0.3556, 0.1688, 0.5475], ["Ga", 0.497, 0.5032, 0.5487], ["Ga", 0.6686, 0.8391, 0.5349], ["Ga", 0.5007, 0.9963, 0.544], ["Ga", 0.6721, 0.347, 0.5443], ["Ga", 0.8324, 0.6737, 0.544], ["Ga", 0.8317, 0.1727, 0.5461], ["N", 0.1698, 0.671, 0.533], ["N", 0.3377, 0.0007, 0.5319], ["N", 0.1764, 0.1693, 0.5363], ["N", 0.3329, 0.5023, 0.5335], ["N", 0.4979, 0.8313, 0.5308], ["N", 0.5039, 0.3429, 0.533], ["N", 0.665, 0.6684, 0.5324], ["N", 0.8368, 0.009, 0.5321], ["N", 0.6662, 0.1724, 0.5328], ["N", 0.8392, 0.5107, 0.5323], ["N", 0.0004, 0.8415, 0.5328], ["N", 0.9996, 0.3376, 0.5334], ["Ga", 0.1673, 0.6666, 0.4951], ["Ga", 0.334, 0.0009, 0.4943], ["Ga", 0.1692, 0.1674, 0.4963], ["Ga", 0.3338, 0.5006, 0.4956], ["Ga", 0.4962, 0.8325, 0.4932], ["Ga", 0.5, 0.3345, 0.4953], ["Ga", 0.6656, 0.6629, 0.4939], ["Ga", 0.8372, 0.0044, 0.4937], ["Ga", 0.6668, 0.1676, 0.495], ["Ga", 0.8345, 0.5009, 0.4945], ["Ga", 1.0, 0.8347, 0.4948], ["Ga", 0.0003, 0.3344, 0.4952], ["N", 0.0, 0.5, 0.4824], ["N", 0.1667, 0.8333, 0.4824], ["N", 0.0, 0.0, 0.4824], ["N", 0.1667, 0.3333, 0.4824], ["N", 0.3333, 0.6667, 0.4824], ["N", 0.3333, 0.1667, 0.4824], ["N", 0.5, 0.5, 0.4824], ["N", 0.6667, 0.8333, 0.4824], ["N", 0.5, 0.0, 0.4824], ["N", 0.6667, 0.3333, 0.4824], ["N", 0.8333, 0.6667, 0.4824], ["N", 0.8333, 0.1667, 0.4824], ["Ga", 0.0, 0.5, 0.4443], ["Ga", 0.1667, 0.8333, 0.4443], ["Ga", 0.0, 0.0, 0.4443], ["Ga", 0.1667, 0.3333, 0.4443], ["Ga", 0.3333, 0.6667, 0.4443], ["Ga", 0.3333, 0.1667, 0.4443], ["Ga", 0.5, 0.5, 0.4443], ["Ga", 0.6667, 0.8333, 0.4443], ["Ga", 0.5, 0.0, 0.4443], ["Ga", 0.6667, 0.3333, 0.4443], ["Ga", 0.8333, 0.6667, 0.4443], ["Ga", 0.8333, 0.1667, 0.4443], ["N", 0.1667, 0.6667, 0.4319], ["N", 0.3333, 1.0, 0.4319], ["N", 0.1667, 0.1667, 0.4319], ["N", 0.3333, 0.5, 0.4319], ["N", 0.5, 0.8333, 0.4319], ["N", 0.5, 0.3333, 0.4319], ["N", 0.6667, 0.6667, 0.4319], ["N", 0.8333, 1.0, 0.4319], ["N", 0.6667, 0.1667, 0.4319], ["N", 0.8333, 0.5, 0.4319], ["N", 0.0, 0.8333, 0.4319], ["N", 1.0, 0.3333, 0.4319], ["Ga", 0.1667, 0.6667, 0.3938], ["Ga", 0.3333, 1.0, 0.3938], ["Ga", 0.1667, 0.1667, 0.3938], ["Ga", 0.3333, 0.5, 0.3938], ["Ga", 0.5, 0.8333, 0.3938], ["Ga", 0.5, 0.3333, 0.3938], ["Ga", 0.6667, 0.6667, 0.3938], ["Ga", 0.8333, 1.0, 0.3938], ["Ga", 0.6667, 0.1667, 0.3938], ["Ga", 0.8333, 0.5, 0.3938], ["Ga", 0.0, 0.8333, 0.3938], ["Ga", 1.0, 0.3333, 0.3938], ["N", 0.0, 0.5, 0.3814], ["N", 0.1667, 0.8333, 0.3814], ["N", 0.0, 0.0, 0.3814], ["N", 0.1667, 0.3333, 0.3814], ["N", 0.3333, 0.6667, 0.3814], ["N", 0.3333, 0.1667, 0.3814], ["N", 0.5, 0.5, 0.3814], ["N", 0.6667, 0.8333, 0.3814], ["N", 0.5, 0.0, 0.3814], ["N", 0.6667, 0.3333, 0.3814], ["N", 0.8333, 0.6667, 0.3814], ["N", 0.8333, 0.1667, 0.3814], ["Ga", 0.0, 0.5, 0.3434], ["Ga", 0.1667, 0.8333, 0.3434], ["Ga", 0.0, 0.0, 0.3434], ["Ga", 0.1667, 0.3333, 0.3434], ["Ga", 0.3333, 0.6667, 0.3434], ["Ga", 0.3333, 0.1667, 0.3434], ["Ga", 0.5, 0.5, 0.3434], ["Ga", 0.6667, 0.8333, 0.3434], ["Ga", 0.5, 0.0, 0.3434], ["Ga", 0.6667, 0.3333, 0.3434], ["Ga", 0.8333, 0.6667, 0.3434], ["Ga", 0.8333, 0.1667, 0.3434], ["N", 0.1667, 0.6667, 0.3309], ["N", 0.3333, 1.0, 0.3309], ["N", 0.1667, 0.1667, 0.3309], ["N", 0.3333, 0.5, 0.3309], ["N", 0.5, 0.8333, 0.3309], ["N", 0.5, 0.3333, 0.3309], ["N", 0.6667, 0.6667, 0.3309], ["N", 0.8333, 1.0, 0.3309], ["N", 0.6667, 0.1667, 0.3309], ["N", 0.8333, 0.5, 0.3309], ["N", 0.0, 0.8333, 0.3309], ["N", 1.0, 0.3333, 0.3309], ["H", 0.3333, 1.0, 0.3111], ["H", 0.1667, 0.1667, 0.3111], ["H", 0.3333, 0.5, 0.3111], ["H", 0.5, 0.8333, 0.3111], ["H", 0.6667, 0.6667, 0.3111], ["H", 0.6667, 0.1667, 0.3111], ["H", 0.8333, 0.5, 0.3111], ["H", 0.0, 0.8333, 0.3111], ["H", 1.0, 0.3333, 0.3111], ["Ga", 0.9995, 0.4939, 0.9972], ["Ga", 0.1718, 0.8337, 0.9975], ["Ga", 0.0031, 0.9937, 0.9973], ["Ga", 0.1901, 0.3392, 0.0014], ["Ga", 0.3322, 0.6753, 0.0074], ["Ga", 0.3392, 0.1687, 0.0071], ["Ga", 0.4818, 0.4895, 0.001], ["Ga", 0.6581, 0.8281, 0.9963], ["Ga", 0.5052, 0.0234, 0.0], ["Ga", 0.6548, 0.3146, 0.0016], ["Ga", 0.8242, 0.6564, 0.9958], ["Ga", 0.8449, 0.1639, 0.998], ["N", 0.1602, 0.6646, 0.0125], ["N", 0.3313, 0.9983, 0.014], ["N", 0.1679, 0.1638, 0.013], ["N", 0.3351, 0.5121, 0.0158], ["N", 0.5001, 0.8458, 0.0108], ["N", 0.5022, 0.3374, 0.0145], ["N", 0.6568, 0.6594, 0.0101], ["N", 0.8327, 0.9901, 0.0105], ["N", 0.6815, 0.1655, 0.0141], ["N", 0.827, 0.4896, 0.01], ["N", 0.9977, 0.8236, 0.0102], ["N", 0.0135, 0.3331, 0.0107], ["Ga", 0.1631, 0.6661, 0.0508], ["Ga", 0.3325, 0.9974, 0.0516], ["Ga", 0.1642, 0.1652, 0.0513], ["Ga", 0.3334, 0.5002, 0.0528], ["Ga", 0.5034, 0.8373, 0.0505], ["Ga", 0.5021, 0.3355, 0.0522], ["Ga", 0.6666, 0.6666, 0.049], ["Ga", 0.8334, 0.9988, 0.049], ["Ga", 0.6695, 0.1666, 0.0512], ["Ga", 0.8331, 0.4997, 0.0491], ["Ga", 0.9992, 0.8317, 0.0488], ["Ga", 0.0009, 0.3334, 0.0494], ["N", 0.0, 0.5, 0.0629], ["N", 0.1667, 0.8333, 0.0629], ["N", 0.0, 0.0, 0.0629], ["N", 0.1667, 0.3333, 0.0629], ["N", 0.3333, 0.6667, 0.0629], ["N", 0.3333, 0.1667, 0.0629], ["N", 0.5, 0.5, 0.0629], ["N", 0.6667, 0.8333, 0.0629], ["N", 0.5, 0.0, 0.0629], ["N", 0.6667, 0.3333, 0.0629], ["N", 0.8333, 0.6667, 0.0629], ["N", 0.8333, 0.1667, 0.0629], ["Ga", 0.0, 0.5, 0.1009], ["Ga", 0.1667, 0.8333, 0.1009], ["Ga", 0.0, 0.0, 0.1009], ["Ga", 0.1667, 0.3333, 0.1009], ["Ga", 0.3333, 0.6667, 0.1009], ["Ga", 0.3333, 0.1667, 0.1009], ["Ga", 0.5, 0.5, 0.1009], ["Ga", 0.6667, 0.8333, 0.1009], ["Ga", 0.5, 0.0, 0.1009], ["Ga", 0.6667, 0.3333, 0.1009], ["Ga", 0.8333, 0.6667, 0.1009], ["Ga", 0.8333, 0.1667, 0.1009], ["N", 0.1667, 0.6667, 0.1134], ["N", 0.3333, 1.0, 0.1134], ["N", 0.1667, 0.1667, 0.1134], ["N", 0.3333, 0.5, 0.1134], ["N", 0.5, 0.8333, 0.1134], ["N", 0.5, 0.3333, 0.1134], ["N", 0.6667, 0.6667, 0.1134], ["N", 0.8333, 1.0, 0.1134], ["N", 0.6667, 0.1667, 0.1134], ["N", 0.8333, 0.5, 0.1134], ["N", 0.0, 0.8333, 0.1134], ["N", 1.0, 0.3333, 0.1134], ["Ga", 0.1667, 0.6667, 0.1514], ["Ga", 0.3333, 1.0, 0.1514], ["Ga", 0.1667, 0.1667, 0.1514], ["Ga", 0.3333, 0.5, 0.1514], ["Ga", 0.5, 0.8333, 0.1514], ["Ga", 0.5, 0.3333, 0.1514], ["Ga", 0.6667, 0.6667, 0.1514], ["Ga", 0.8333, 1.0, 0.1514], ["Ga", 0.6667, 0.1667, 0.1514], ["Ga", 0.8333, 0.5, 0.1514], ["Ga", 0.0, 0.8333, 0.1514], ["Ga", 1.0, 0.3333, 0.1514], ["N", 0.0, 0.5, 0.1639], ["N", 0.1667, 0.8333, 0.1639], ["N", 0.0, 0.0, 0.1639], ["N", 0.1667, 0.3333, 0.1639], ["N", 0.3333, 0.6667, 0.1639], ["N", 0.3333, 0.1667, 0.1639], ["N", 0.5, 0.5, 0.1639], ["N", 0.6667, 0.8333, 0.1639], ["N", 0.5, 0.0, 0.1639], ["N", 0.6667, 0.3333, 0.1639], ["N", 0.8333, 0.6667, 0.1639], ["N", 0.8333, 0.1667, 0.1639], ["Ga", 0.0, 0.5, 0.2019], ["Ga", 0.1667, 0.8333, 0.2019], ["Ga", 0.0, 0.0, 0.2019], ["Ga", 0.1667, 0.3333, 0.2019], ["Ga", 0.3333, 0.6667, 0.2019], ["Ga", 0.3333, 0.1667, 0.2019], ["Ga", 0.5, 0.5, 0.2019], ["Ga", 0.6667, 0.8333, 0.2019], ["Ga", 0.5, 0.0, 0.2019], ["Ga", 0.6667, 0.3333, 0.2019], ["Ga", 0.8333, 0.6667, 0.2019], ["Ga", 0.8333, 0.1667, 0.2019], ["N", 0.1667, 0.6667, 0.2143], ["N", 0.3333, 1.0, 0.2143], ["N", 0.1667, 0.1667, 0.2143], ["N", 0.3333, 0.5, 0.2143], ["N", 0.5, 0.8333, 0.2143], ["N", 0.5, 0.3333, 0.2143], ["N", 0.6667, 0.6667, 0.2143], ["N", 0.8333, 1.0, 0.2143], ["N", 0.6667, 0.1667, 0.2143], ["N", 0.8333, 0.5, 0.2143], ["N", 0.0, 0.8333, 0.2143], ["N", 1.0, 0.3333, 0.2143], ["H", 0.3333, 1.0, 0.2342], ["H", 0.1667, 0.1667, 0.2342], ["H", 0.3333, 0.5, 0.2342], ["H", 0.5, 0.8333, 0.2342], ["H", 0.6667, 0.6667, 0.2342], ["H", 0.6667, 0.1667, 0.2342], ["H", 0.8333, 0.5, 0.2342], ["H", 0.0, 0.8333, 0.2342], ["H", 1.0, 0.3333, 0.2342], ["O", 0.9516, 0.0179, 0.5818], ["O", 0.676, 0.0704, 0.9096], ["O", 0.3578, 0.6879, 0.5818], ["Ba", 0.0969, 0.3533, 0.7553], ["Ba", 0.286, 0.1008, 0.944], ["O", 0.6668, 0.7555, 0.8937], ["O", 0.1724, 0.3877, 0.7093], ["O", 0.6686, 0.865, 0.8377], ["O", 0.613, 0.804, 0.9616], ["O", 0.5019, 0.3715, 0.712], ["O", 0.7799, 0.2045, 0.7891], ["O", 0.6024, 0.8261, 0.642], ["O", 0.3397, 0.1494, 0.8439], ["Ba", 0.5789, 0.563, 0.7508], ["Nb", 0.0159, 0.1861, 0.6024], ["O", 0.9909, 0.1808, 0.8091], ["O", 0.8532, 0.1687, 0.9629], ["O", 0.7138, 0.0265, 0.7285], ["Ba", 0.2158, 0.5608, 0.6177], ["Ba", 0.9434, 0.6652, 0.7102], ["O", 0.4675, 0.144, 0.76], ["Ba", 0.4387, 0.3208, 0.6156], ["Nb", 0.0059, 0.7099, 0.5941], ["O", 0.0143, 0.5537, 0.5819], ["O", 0.0134, 0.5008, 0.9621], ["Ba", 0.834, 0.9707, 0.9353], ["O", 0.79, 0.2832, 0.8412], ["O", 0.3075, 0.9811, 0.9056], ["Ba", 0.1273, 0.9568, 0.8733], ["Nb", 0.8419, 0.9711, 0.7203], ["Nb", 0.2111, 0.5668, 0.6967], ["Ba", 0.3744, 0.6591, 0.8022], ["Ba", 0.5691, 0.5732, 0.9355], ["Ba", 0.1471, 0.2397, 0.6691], ["O", 0.078, 0.382, 0.8432], ["O", 0.032, 0.4751, 0.7955], ["O", 0.1075, 0.1629, 0.8998], ["O", 0.9817, 0.0509, 0.7459], ["O", 0.9481, 0.3975, 0.9021], ["O", 0.3309, 0.5551, 0.9133], ["Nb", 0.9272, 0.3108, 0.8156], ["Ba", 0.901, 0.1784, 0.8776], ["O", 0.5756, 0.3653, 0.9039], ["O", 0.6265, 0.1828, 0.6263], ["Ba", 0.2502, 0.3007, 0.8205], ["O", 0.5159, 0.1109, 0.6908], ["O", 0.1313, 0.344, 0.5815], ["O", 0.3204, 0.4146, 0.777], ["Ba", 0.1181, 0.3692, 0.9383], ["Nb", 0.5616, 0.7532, 0.865], ["Ba", 0.7776, 0.9675, 0.7887], ["Ba", 0.7106, 0.2849, 0.7425], ["O", 0.8005, 0.6383, 0.9605], ["O", 0.0873, 0.5971, 0.6761], ["O", 0.7569, 0.7766, 0.716], ["Ba", 0.8524, 0.4419, 0.6466], ["O", 0.0433, 0.0124, 0.9628], ["Nb", 0.6313, 0.1714, 0.5912], ["O", 0.3903, 0.7265, 0.6993], ["O", 0.7472, 0.3651, 0.6901], ["Ba", 0.8025, 0.4819, 0.8734], ["O", 0.6115, 0.435, 0.6552], ["O", 0.9476, 0.2356, 0.6315], ["O", 0.0168, 0.6982, 0.8813], ["O", 0.8172, 0.1788, 0.5823], ["O", 0.5482, 0.9847, 0.578], ["O", 0.1766, 0.9089, 0.7138], ["Ba", 0.2754, 0.1412, 0.735], ["O", 0.8423, 0.6967, 0.5805], ["O", 0.1591, 0.1831, 0.6194], ["O", 0.3397, 0.3855, 0.9737], ["Ba", 0.4273, 0.8786, 0.7407], ["O", 0.442, 0.8205, 0.8731], ["Ba", 0.4758, 0.0841, 0.8047], ["Ba", 0.0521, 0.6876, 0.7755], ["O", 0.5046, 0.5168, 0.5833], ["O", 0.8145, 0.5567, 0.7524], ["Ba", 0.5149, 0.1003, 0.8771], ["Ba", 0.6202, 0.7906, 0.5969], ["Ba", 0.6972, 0.0566, 0.6644], ["O", 0.022, 0.7075, 0.629], ["O", 0.3593, 0.1979, 0.6663], ["Ba", 0.359, 0.3524, 0.8845], ["O", 0.2367, 0.8552, 0.964], ["O", 0.448, 0.1623, 0.5783], ["O", 0.1435, 0.5999, 0.7307], ["O", 0.4437, 0.5728, 0.8509], ["Ba", 0.1774, 0.5852, 0.8759], ["Ba", 0.0218, 0.6944, 0.9352], ["Ba", 0.548, 0.6433, 0.6744], ["O", 0.9074, 0.0475, 0.688], ["Ba", 0.7424, 0.2867, 0.9377], ["O", 0.2809, 0.5109, 0.6635], ["Ba", 0.2813, 0.9306, 0.6719], ["Ba", 0.4402, 0.8402, 0.9281], ["O", 0.1597, 0.8591, 0.5792], ["Nb", 0.5449, 0.2974, 0.6833], ["O", 0.5558, 0.7663, 0.77], ["O", 0.3114, 0.8384, 0.7889], ["O", 0.5286, 0.1734, 0.9753], ["O", 0.7114, 0.3593, 0.5797]]}, "structure_after_r2scan": {"lattice_angstrom": [[9.567, 5.524, 0.0], [-9.567, 5.524, 0.0], [0.0, 0.0, 51.457]], "sites_fractional": [["Ga", 0.0007, 0.503, 0.546], ["Ga", 0.1675, 0.8361, 0.5439], ["Ga", 0.9964, 0.0001, 0.5469], ["Ga", 0.1649, 0.3345, 0.5466], ["Ga", 0.3316, 0.664, 0.5477], ["Ga", 0.352, 0.1646, 0.5476], ["Ga", 0.4933, 0.4976, 0.5492], ["Ga", 0.6668, 0.8359, 0.5364], ["Ga", 0.4965, 0.9905, 0.5433], ["Ga", 0.67, 0.3427, 0.5453], ["Ga", 0.8306, 0.6694, 0.5448], ["Ga", 0.8284, 0.1686, 0.546], ["N", 0.1672, 0.6678, 0.5331], ["N", 0.3338, 0.9964, 0.5318], ["N", 0.1732, 0.1659, 0.5363], ["N", 0.3297, 0.4973, 0.5336], ["N", 0.4956, 0.8262, 0.5307], ["N", 0.5025, 0.3387, 0.5333], ["N", 0.6632, 0.665, 0.533], ["N", 0.8343, 0.0058, 0.5319], ["N", 0.6628, 0.1683, 0.5328], ["N", 0.8366, 0.5061, 0.5327], ["N", 0.998, 0.8369, 0.5328], ["N", 0.997, 0.3343, 0.5335], ["Ga", 0.1671, 0.6664, 0.4953], ["Ga", 0.3331, 0.0002, 0.4944], ["Ga", 0.1688, 0.1671, 0.4965], ["Ga", 0.3332, 0.4998, 0.4959], ["Ga", 0.4966, 0.8318, 0.4934], ["Ga", 0.5, 0.3342, 0.4956], ["Ga", 0.6655, 0.6629, 0.4944], ["Ga", 0.8361, 0.0035, 0.4939], ["Ga", 0.6665, 0.1675, 0.4951], ["Ga", 0.8341, 0.5003, 0.4949], ["Ga", 0.9997, 0.8341, 0.495], ["Ga", 1.0, 0.3341, 0.4954], ["N", 0.0, 0.5, 0.4824], ["N", 0.1667, 0.8333, 0.4824], ["N", 0.0, 0.0, 0.4824], ["N", 0.1667, 0.3333, 0.4824], ["N", 0.3333, 0.6667, 0.4824], ["N", 0.3333, 0.1667, 0.4824], ["N", 0.5, 0.5, 0.4824], ["N", 0.6667, 0.8333, 0.4824], ["N", 0.5, 0.0, 0.4824], ["N", 0.6667, 0.3333, 0.4824], ["N", 0.8333, 0.6667, 0.4824], ["N", 0.8333, 0.1667, 0.4824], ["Ga", 0.0, 0.5, 0.4443], ["Ga", 0.1667, 0.8333, 0.4443], ["Ga", 0.0, 0.0, 0.4443], ["Ga", 0.1667, 0.3333, 0.4443], ["Ga", 0.3333, 0.6667, 0.4443], ["Ga", 0.3333, 0.1667, 0.4443], ["Ga", 0.5, 0.5, 0.4443], ["Ga", 0.6667, 0.8333, 0.4443], ["Ga", 0.5, 0.0, 0.4443], ["Ga", 0.6667, 0.3333, 0.4443], ["Ga", 0.8333, 0.6667, 0.4443], ["Ga", 0.8333, 0.1667, 0.4443], ["N", 0.1667, 0.6667, 0.4319], ["N", 0.3333, 1.0, 0.4319], ["N", 0.1667, 0.1667, 0.4319], ["N", 0.3333, 0.5, 0.4319], ["N", 0.5, 0.8333, 0.4319], ["N", 0.5, 0.3333, 0.4319], ["N", 0.6667, 0.6667, 0.4319], ["N", 0.8333, 1.0, 0.4319], ["N", 0.6667, 0.1667, 0.4319], ["N", 0.8333, 0.5, 0.4319], ["N", 0.0, 0.8333, 0.4319], ["N", 1.0, 0.3333, 0.4319], ["Ga", 0.1667, 0.6667, 0.3938], ["Ga", 0.3333, 1.0, 0.3938], ["Ga", 0.1667, 0.1667, 0.3938], ["Ga", 0.3333, 0.5, 0.3938], ["Ga", 0.5, 0.8333, 0.3938], ["Ga", 0.5, 0.3333, 0.3938], ["Ga", 0.6667, 0.6667, 0.3938], ["Ga", 0.8333, 1.0, 0.3938], ["Ga", 0.6667, 0.1667, 0.3938], ["Ga", 0.8333, 0.5, 0.3938], ["Ga", 0.0, 0.8333, 0.3938], ["Ga", 1.0, 0.3333, 0.3938], ["N", 0.0, 0.5, 0.3814], ["N", 0.1667, 0.8333, 0.3814], ["N", 0.0, 0.0, 0.3814], ["N", 0.1667, 0.3333, 0.3814], ["N", 0.3333, 0.6667, 0.3814], ["N", 0.3333, 0.1667, 0.3814], ["N", 0.5, 0.5, 0.3814], ["N", 0.6667, 0.8333, 0.3814], ["N", 0.5, 0.0, 0.3814], ["N", 0.6667, 0.3333, 0.3814], ["N", 0.8333, 0.6667, 0.3814], ["N", 0.8333, 0.1667, 0.3814], ["Ga", 0.0, 0.5, 0.3434], ["Ga", 0.1667, 0.8333, 0.3434], ["Ga", 0.0, 0.0, 0.3434], ["Ga", 0.1667, 0.3333, 0.3434], ["Ga", 0.3333, 0.6667, 0.3434], ["Ga", 0.3333, 0.1667, 0.3434], ["Ga", 0.5, 0.5, 0.3434], ["Ga", 0.6667, 0.8333, 0.3434], ["Ga", 0.5, 0.0, 0.3434], ["Ga", 0.6667, 0.3333, 0.3434], ["Ga", 0.8333, 0.6667, 0.3434], ["Ga", 0.8333, 0.1667, 0.3434], ["N", 0.1667, 0.6667, 0.3309], ["N", 0.3333, 1.0, 0.3309], ["N", 0.1667, 0.1667, 0.3309], ["N", 0.3333, 0.5, 0.3309], ["N", 0.5, 0.8333, 0.3309], ["N", 0.5, 0.3333, 0.3309], ["N", 0.6667, 0.6667, 0.3309], ["N", 0.8333, 1.0, 0.3309], ["N", 0.6667, 0.1667, 0.3309], ["N", 0.8333, 0.5, 0.3309], ["N", 0.0, 0.8333, 0.3309], ["N", 1.0, 0.3333, 0.3309], ["H", 0.3333, 1.0, 0.3111], ["H", 0.1667, 0.1667, 0.3111], ["H", 0.3333, 0.5, 0.3111], ["H", 0.5, 0.8333, 0.3111], ["H", 0.6667, 0.6667, 0.3111], ["H", 0.6667, 0.1667, 0.3111], ["H", 0.8333, 0.5, 0.3111], ["H", 0.0, 0.8333, 0.3111], ["H", 1.0, 0.3333, 0.3111], ["Ga", 0.9999, 0.4921, 0.9971], ["Ga", 0.1712, 0.8336, 0.9978], ["Ga", 0.0044, 0.9956, 0.9971], ["Ga", 0.1908, 0.3374, 0.001], ["Ga", 0.3321, 0.6748, 0.0066], ["Ga", 0.3494, 0.1712, 0.0029], ["Ga", 0.4835, 0.4908, 0.0011], ["Ga", 0.6572, 0.8265, 0.9966], ["Ga", 0.5008, 0.0193, 0.0008], ["Ga", 0.6548, 0.3187, 0.0021], ["Ga", 0.8242, 0.6571, 0.9958], ["Ga", 0.8419, 0.1618, 0.9979], ["N", 0.1602, 0.6635, 0.0124], ["N", 0.3296, 0.9974, 0.0142], ["N", 0.1738, 0.1636, 0.0122], ["N", 0.3346, 0.5117, 0.0155], ["N", 0.4999, 0.8447, 0.0113], ["N", 0.5034, 0.3401, 0.015], ["N", 0.658, 0.66, 0.0106], ["N", 0.8323, 0.9898, 0.0106], ["N", 0.6779, 0.1658, 0.0135], ["N", 0.8291, 0.4907, 0.0103], ["N", 0.9972, 0.8243, 0.0102], ["N", 0.0123, 0.3303, 0.0107], ["Ga", 0.1634, 0.6662, 0.0505], ["Ga", 0.332, 0.9985, 0.0513], ["Ga", 0.1662, 0.1649, 0.0503], ["Ga", 0.3333, 0.5002, 0.0525], ["Ga", 0.5029, 0.837, 0.0504], ["Ga", 0.5008, 0.3347, 0.052], ["Ga", 0.6665, 0.6662, 0.049], ["Ga", 0.8335, 0.9985, 0.0488], ["Ga", 0.6691, 0.1666, 0.0509], ["Ga", 0.8332, 0.4998, 0.049], ["Ga", 0.9991, 0.8318, 0.0486], ["Ga", 0.0014, 0.333, 0.0492], ["N", 0.0, 0.5, 0.0629], ["N", 0.1667, 0.8333, 0.0629], ["N", 0.0, 0.0, 0.0629], ["N", 0.1667, 0.3333, 0.0629], ["N", 0.3333, 0.6667, 0.0629], ["N", 0.3333, 0.1667, 0.0629], ["N", 0.5, 0.5, 0.0629], ["N", 0.6667, 0.8333, 0.0629], ["N", 0.5, 0.0, 0.0629], ["N", 0.6667, 0.3333, 0.0629], ["N", 0.8333, 0.6667, 0.0629], ["N", 0.8333, 0.1667, 0.0629], ["Ga", 0.0, 0.5, 0.1009], ["Ga", 0.1667, 0.8333, 0.1009], ["Ga", 0.0, 0.0, 0.1009], ["Ga", 0.1667, 0.3333, 0.1009], ["Ga", 0.3333, 0.6667, 0.1009], ["Ga", 0.3333, 0.1667, 0.1009], ["Ga", 0.5, 0.5, 0.1009], ["Ga", 0.6667, 0.8333, 0.1009], ["Ga", 0.5, 0.0, 0.1009], ["Ga", 0.6667, 0.3333, 0.1009], ["Ga", 0.8333, 0.6667, 0.1009], ["Ga", 0.8333, 0.1667, 0.1009], ["N", 0.1667, 0.6667, 0.1134], ["N", 0.3333, 1.0, 0.1134], ["N", 0.1667, 0.1667, 0.1134], ["N", 0.3333, 0.5, 0.1134], ["N", 0.5, 0.8333, 0.1134], ["N", 0.5, 0.3333, 0.1134], ["N", 0.6667, 0.6667, 0.1134], ["N", 0.8333, 1.0, 0.1134], ["N", 0.6667, 0.1667, 0.1134], ["N", 0.8333, 0.5, 0.1134], ["N", 0.0, 0.8333, 0.1134], ["N", 1.0, 0.3333, 0.1134], ["Ga", 0.1667, 0.6667, 0.1514], ["Ga", 0.3333, 1.0, 0.1514], ["Ga", 0.1667, 0.1667, 0.1514], ["Ga", 0.3333, 0.5, 0.1514], ["Ga", 0.5, 0.8333, 0.1514], ["Ga", 0.5, 0.3333, 0.1514], ["Ga", 0.6667, 0.6667, 0.1514], ["Ga", 0.8333, 1.0, 0.1514], ["Ga", 0.6667, 0.1667, 0.1514], ["Ga", 0.8333, 0.5, 0.1514], ["Ga", 0.0, 0.8333, 0.1514], ["Ga", 1.0, 0.3333, 0.1514], ["N", 0.0, 0.5, 0.1639], ["N", 0.1667, 0.8333, 0.1639], ["N", 0.0, 0.0, 0.1639], ["N", 0.1667, 0.3333, 0.1639], ["N", 0.3333, 0.6667, 0.1639], ["N", 0.3333, 0.1667, 0.1639], ["N", 0.5, 0.5, 0.1639], ["N", 0.6667, 0.8333, 0.1639], ["N", 0.5, 0.0, 0.1639], ["N", 0.6667, 0.3333, 0.1639], ["N", 0.8333, 0.6667, 0.1639], ["N", 0.8333, 0.1667, 0.1639], ["Ga", 0.0, 0.5, 0.2019], ["Ga", 0.1667, 0.8333, 0.2019], ["Ga", 0.0, 0.0, 0.2019], ["Ga", 0.1667, 0.3333, 0.2019], ["Ga", 0.3333, 0.6667, 0.2019], ["Ga", 0.3333, 0.1667, 0.2019], ["Ga", 0.5, 0.5, 0.2019], ["Ga", 0.6667, 0.8333, 0.2019], ["Ga", 0.5, 0.0, 0.2019], ["Ga", 0.6667, 0.3333, 0.2019], ["Ga", 0.8333, 0.6667, 0.2019], ["Ga", 0.8333, 0.1667, 0.2019], ["N", 0.1667, 0.6667, 0.2143], ["N", 0.3333, 1.0, 0.2143], ["N", 0.1667, 0.1667, 0.2143], ["N", 0.3333, 0.5, 0.2143], ["N", 0.5, 0.8333, 0.2143], ["N", 0.5, 0.3333, 0.2143], ["N", 0.6667, 0.6667, 0.2143], ["N", 0.8333, 1.0, 0.2143], ["N", 0.6667, 0.1667, 0.2143], ["N", 0.8333, 0.5, 0.2143], ["N", 0.0, 0.8333, 0.2143], ["N", 1.0, 0.3333, 0.2143], ["H", 0.3333, 1.0, 0.2342], ["H", 0.1667, 0.1667, 0.2342], ["H", 0.3333, 0.5, 0.2342], ["H", 0.5, 0.8333, 0.2342], ["H", 0.6667, 0.6667, 0.2342], ["H", 0.6667, 0.1667, 0.2342], ["H", 0.8333, 0.5, 0.2342], ["H", 0.0, 0.8333, 0.2342], ["H", 1.0, 0.3333, 0.2342], ["O", 0.9387, 0.0008, 0.581], ["O", 0.6612, 0.0538, 0.9099], ["O", 0.3506, 0.6751, 0.582], ["Ba", 0.0662, 0.2864, 0.7532], ["Ba", 0.2743, 0.0917, 0.9409], ["O", 0.6436, 0.7419, 0.8959], ["O", 0.1509, 0.3246, 0.7073], ["O", 0.685, 0.8679, 0.8414], ["O", 0.6029, 0.7919, 0.9625], ["O", 0.4888, 0.3102, 0.7115], ["O", 0.7482, 0.1575, 0.7905], ["O", 0.5476, 0.7772, 0.6425], ["O", 0.324, 0.1132, 0.8436], ["Ba", 0.5507, 0.5116, 0.7503], ["Nb", 0.0038, 0.1677, 0.6016], ["O", 0.9714, 0.1441, 0.8062], ["O", 0.8384, 0.1576, 0.9629], ["O", 0.6962, 0.9776, 0.7265], ["Ba", 0.2174, 0.5465, 0.62], ["Ba", 0.8926, 0.5945, 0.7046], ["O", 0.4419, 0.0831, 0.7587], ["Ba", 0.4238, 0.3012, 0.6165], ["Nb", 0.0023, 0.6983, 0.595], ["O", 0.0095, 0.5426, 0.5822], ["O", 0.0123, 0.4926, 0.9622], ["Ba", 0.8191, 0.9566, 0.9353], ["O", 0.788, 0.2678, 0.8413], ["O", 0.2987, 0.9595, 0.9053], ["Ba", 0.1173, 0.9354, 0.8732], ["Nb", 0.8183, 0.9129, 0.7194], ["Nb", 0.1768, 0.4998, 0.6948], ["Ba", 0.3338, 0.5969, 0.801], ["Ba", 0.5575, 0.5581, 0.9351], ["Ba", 0.1229, 0.1796, 0.6672], ["O", 0.07, 0.3497, 0.8407], ["O", 0.0089, 0.4296, 0.7915], ["O", 0.1057, 0.1456, 0.8996], ["O", 0.9546, 0.9868, 0.7455], ["O", 0.9371, 0.3725, 0.9015], ["O", 0.3134, 0.5302, 0.9117], ["Nb", 0.9096, 0.2758, 0.8136], ["Ba", 0.8898, 0.1551, 0.8759], ["O", 0.5628, 0.347, 0.9033], ["O", 0.6103, 0.1539, 0.6261], ["Ba", 0.2236, 0.2473, 0.8181], ["O", 0.4783, 0.0488, 0.693], ["O", 0.1209, 0.3316, 0.5819], ["O", 0.2946, 0.3634, 0.7752], ["Ba", 0.1046, 0.3479, 0.9372], ["Nb", 0.5561, 0.7441, 0.8648], ["Ba", 0.7543, 0.9238, 0.7898], ["Ba", 0.685, 0.2344, 0.7411], ["O", 0.7952, 0.6332, 0.9608], ["O", 0.0652, 0.5377, 0.6716], ["O", 0.7221, 0.7183, 0.7147], ["Ba", 0.8323, 0.401, 0.6424], ["O", 0.0367, 0.0139, 0.9626], ["Nb", 0.6189, 0.1543, 0.591], ["O", 0.3505, 0.6605, 0.7003], ["O", 0.7195, 0.2834, 0.6843], ["Ba", 0.7919, 0.4618, 0.8727], ["O", 0.594, 0.3981, 0.6567], ["O", 0.926, 0.1949, 0.6315], ["O", 0.0049, 0.6759, 0.8827], ["O", 0.8069, 0.1657, 0.582], ["O", 0.5354, 0.9701, 0.5774], ["O", 0.1334, 0.8304, 0.7138], ["Ba", 0.254, 0.0762, 0.7322], ["O", 0.8391, 0.6853, 0.5812], ["O", 0.1478, 0.1615, 0.6174], ["O", 0.343, 0.3829, 0.9738], ["Ba", 0.4219, 0.833, 0.7402], ["O", 0.4296, 0.8055, 0.8712], ["Ba", 0.4457, 0.027, 0.8035], ["Ba", 0.0397, 0.6424, 0.7652], ["O", 0.4964, 0.503, 0.5839], ["O", 0.7829, 0.4993, 0.7474], ["Ba", 0.5048, 0.0851, 0.8752], ["Ba", 0.6049, 0.7742, 0.5984], ["Ba", 0.6756, 0.0214, 0.6671], ["O", 0.0147, 0.6922, 0.6299], ["O", 0.3417, 0.1424, 0.6638], ["Ba", 0.351, 0.3428, 0.882], ["O", 0.2311, 0.8522, 0.9642], ["O", 0.4395, 0.1527, 0.5784], ["O", 0.0833, 0.5122, 0.7264], ["O", 0.4474, 0.5669, 0.8495], ["Ba", 0.1633, 0.5611, 0.874], ["Ba", 0.0183, 0.685, 0.9352], ["Ba", 0.5215, 0.5965, 0.6743], ["O", 0.8846, 0.9868, 0.687], ["Ba", 0.7296, 0.2718, 0.9363], ["O", 0.261, 0.4525, 0.6617], ["Ba", 0.2505, 0.8594, 0.6723], ["Ba", 0.4291, 0.8259, 0.9259], ["O", 0.1554, 0.8494, 0.5799], ["Nb", 0.521, 0.2389, 0.6815], ["O", 0.5359, 0.7176, 0.7709], ["O", 0.2874, 0.7832, 0.7861], ["O", 0.5072, 0.1738, 0.9768], ["O", 0.7028, 0.3461, 0.5808]]}, "definitions": "The barrier for holes is the channel's valence edge less the insulator's, and that for electrons is the insulator's conduction edge less the channel's. By our own rule, the glass's valence edge passes over one filled level for every 20 anions, which in oxides usually puts it 0.2 to 0.7 eV under the highest, and with nitrogen can put it further. Its conduction edge passes over up to as many empty levels that are spread over fewer than ten atoms.", "run_times": ["r²SCAN and HSE06 on the channel's crystal (4 atoms): 11 s on 16 vCPUs (Intel Xeon).", "melt, quench and vibrations of the glass with PET-MAD, 6 runs (92 atoms): 1,132 to 1,307 s each on 4 vCPUs (Intel Xeon).", "r²SCAN relaxation of the glass in the DFT code, 6 runs (92 atoms): 484 to 1,802 s each on 16 vCPUs (Intel Xeon).", "levels of the glass in the DFT code, once with HSE06 and twice with dielectric-dependent PBE0, 6 runs (92 atoms): 371 to 509 s each on 16 vCPUs (Intel Xeon).", "melt and quench of the insulator on the channel with PET-MAD, 10 runs (269 atoms): 1,080 to 2,506 s each on 16 vCPUs (AMD EPYC).", "r²SCAN relaxation of the stack in the DFT code, 10 runs (359 atoms): 585 to 1,638 s each on 16 vCPUs (Intel Xeon)."]}